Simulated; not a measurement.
{"formula": "Sr2BiHfO6", "space_group": "P2_1/c", "property": "relaxed structure and formation energy", "method": {"name": "r²SCAN", "program": "dft", "known_error": "On oxides and halides in our tests, it missed measured formation enthalpies by 0.07 eV per atom and volumes by 1% on average. Its competing phases and elements may have used any of our builds. Put on one zero, their energies agreed within 0.13 meV per atom in nine of ten, but about one magnetic run in fifty ended in another state."}, "notes": ["A learned potential took the relaxation's first steps, and DFT finished it. No distortion of lower symmetry was looked for, except any that an order of spins or orbitals brings, so the crystal may be unstable against one.", "The values with spin–orbit coupling rest on a further run, with no atom moved and the spins started along c. All the others leave it out. In our tests on four compounds of Pb, formation energies lay 0.12 eV per atom below measured enthalpies on average without the coupling, and 0.03 below with it.", "The hull is built from a list of measured and predicted phases of these elements, in the same method. Most of those were relaxed by a learned potential and then loosely by DFT, which in a few left the potential's cell as it was.", "In our tests the cohesive energies of 22 transition metals missed by 0.4 eV per atom on average, and a compound carries its elements' errors in proportion.", "Without spin–orbit coupling, which lowers free atoms of Tl, Pb, Bi and Po, the cohesive energy is too high.", "The states at the Fermi level are averaged over about 0.1 eV.", "A label such as O1 counts that element's sites, in the structure's order.", "Our list of phases has no other structure of this formula, so none was compared.", "Without a U, r²SCAN can turn an insulating oxide or halide with moments into a metal.", "r²SCAN can give a metal moments that are too large, or that the real one lacks, and can choose the wrong order."], "caution": "Some of these results are doubtful; see the notes after them.", "values": {"formation_energy_eV_per_atom": -2.761, "energy_above_hull_meV_per_atom": 62, "cohesive_energy_eV_per_atom": 5.69, "band_gap_eV": 0.0, "states_at_fermi_level_per_eV_per_atom": 0.28, "unenhanced_sommerfeld_coefficient_mJ_per_K2_per_mol_of_atoms": 0.67, "density_g_per_cm3": 7.5, "volume_Å3_per_atom": 14.59, "magnetic_order": "ferromagnetic", "kind_of_order_is_decided_in_this_method": false, "net_moment_μB_per_formula_unit": 0.32, "formation_energy_with_spin_orbit_eV_per_atom": -2.71, "band_gap_with_spin_orbit_eV": 0.0, "dimensions_of_bonding": 3, "is_polar": false, "nearest_neighbours_Å": {"Hf–O": 2.08, "Bi–O": 2.23, "Sr–O": 2.5}, "neighbours": {"Sr": "8 O at 2.50 to 2.96 Å [2 more O at 3.42 to 3.47 Å]", "Bi": "6 O (4 at 2.23 and 2 at 2.24 Å) [BiO₆ octahedron]", "Hf": "6 O (4 at 2.08 and 2 at 2.09 Å) [HfO₆ octahedron]", "O1": "1 Hf at 2.08 Å, 1 Bi at 2.23 Å and 2 Sr at 2.50 and 2.62 Å", "O2": "1 Hf at 2.08 Å, 1 Bi at 2.23 Å (Hf–O–Bi 152°) and 3 Sr (1 at 2.53, 1 at 2.81 and 1 at 2.95 Å)", "O3": "1 Hf at 2.09 Å, 1 Bi at 2.24 Å (Hf–O–Bi 150°) and 3 Sr (1 at 2.53, 1 at 2.80 and 1 at 2.96 Å)"}, "shortest_distances_of_other_pairs_Å": {"Sr–Bi": 3.43, "Sr–Hf": 3.44}, "lowest_mixture_of_other_formulas": [{"formula": "SrBiO3", "space_group": "P2_1/c", "share_of_atoms": 0.5, "formation_energy_eV_per_atom": -1.995, "structure_is_from": "the Materials Project"}, {"formula": "SrHfO3", "space_group": "Pnma", "share_of_atoms": 0.5, "formation_energy_eV_per_atom": -3.652, "structure_is_from": "the Materials Project"}], "energy_above_that_mixture_meV_per_atom": 62}, "structure": {"cell": {"a": 5.859, "b": 5.971, "c": 10.186, "beta": 125.04}, "sites": [["Sr", "4e", 0.2598, 0.0427, 0.7496], ["Bi", "2a", 0, 0, 0], ["Hf", "2d", 0.5, 0, 0.5], ["O", "4e", 0.1698, 0.0303, 0.2596], ["O", "4e", 0.2609, 0.6982, 0.0456], ["O", "4e", 0.3534, 0.2163, 0.0494]], "relaxed_in": "r²SCAN", "before_relaxation": {"source": "a calculated one from the Alexandria database", "space_group": "P2_1/c", "cell": {"a": 5.907, "b": 6.03, "c": 10.272, "beta": 125.02}, "sites": [["Sr", "4e", 0.2601, 0.0435, 0.7495], ["Bi", "2a", 0, 0, 0], ["Hf", "2d", 0.5, 0, 0.5], ["O", "4e", 0.1694, 0.0321, 0.261], ["O", "4e", 0.2624, 0.6966, 0.0463], ["O", "4e", 0.3566, 0.2174, 0.0508]]}}, "notes_on_the_results": {"notes": ["Through its 8 O, Sr shares faces with 1 Bi and 1 Hf, edges with 4 Sr, 2 Bi and 2 Hf, and corners with 6 Sr, 1 Bi and 1 Hf. Through its 6 O, Bi shares faces with 2 Sr, edges with 4 Sr, and corners with 2 Sr and 6 Hf. Through its 6 O, Hf shares faces with 2 Sr, edges with 4 Sr, and corners with 2 Sr and 6 Bi.", "The formation energy is relative to fcc Sr (ferromagnetic in r²SCAN, unlike the real metal; the moments lower that metal by about 8 meV per Sr atom), rhombohedral Bi, hcp Hf and O₂ molecules.", "The magnetic order is undecided, since no order with opposed spins was tried.", "Its electrons could fill whole bands, but these overlap the next by at least 1.16 eV.", "Its states at the Fermi level have no value with spin–orbit coupling, since the ground state and the further runs with it and without it don't all have the same net moment, which may or may not be the coupling's doing.", "By the formula's charges, its Bi has a partly filled s shell, so in the real crystal those ions may split into two valences, and have no moments. In our tests the lowest forms of BaBiO₃, SrBiO₃ and BiO₂ had two Bi sites and no moments."]}, "run_times": {"relaxation_and_ground_state": ["The learned potential PET-MAD, first guess at the structure, which DFT may not use (20 atoms): 16 s on 4 vCPUs (AMD EPYC).", "r²SCAN single point, 2 runs (20 atoms): 17 s (72 k-points, light settings) and 29 s (36 k-points, spin-polarised) on 4 vCPUs (AMD EPYC).", "r²SCAN single point, 4 runs (20 atoms): from 8 s (72 k-points, spin-polarised, light settings) to 50 s (294 k-points, spin-polarised) on 16 vCPUs, summing to 93 s.", "r²SCAN relaxation (20 atoms, 140 k-points, 5 steps): 20 s on 16 vCPUs (AMD EPYC).", "r²SCAN single point with band energies (20 atoms, 294 k-points, bands at 251 k-points, spin-polarised): 62 s on 16 vCPUs (AMD EPYC).", "r²SCAN single point with density of states, 2 runs (20 atoms, 64 k-points, 512-point k-mesh for the density of states, spin-polarised): 35 to 37 s each on 16 vCPUs (AMD EPYC).", "r²SCAN+SOC single point with density of states (20 atoms, 64 k-points, 512-point k-mesh for the density of states): 1.9 min on 16 vCPUs (AMD EPYC).", "Together these used 1.7 vCPU-hours."]}}